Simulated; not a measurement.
{"formula": "Ba2Pd4SbAs3", "space_group": "P-4m2", "property": "band gap", "method": {"name": "HSE06, without phonons or spin–orbit coupling", "program": "dft", "known_error": "In our tests HSE06 closed several narrow gaps, of up to 0.3 eV, and an optical one of 0.75 eV. A zero can also be false where the real crystal has a lower symmetry."}, "values": {"band_gap_eV": 0.0, "band_gap_with_spin_orbit_eV": null}, "structure": {"cell": {"a": 4.585, "c": 10.451}, "sites": [["Ba", "2g", 0, 0.5, 0.2411], ["Pd", "1a", 0, 0, 0], ["Pd", "1b", 0.5, 0.5, 0], ["Pd", "2g", 0, 0.5, 0.6294], ["Sb", "1c", 0.5, 0.5, 0.5], ["As", "1d", 0, 0, 0.5], ["As", "2g", 0, 0.5, 0.8793]], "relaxed_in": "r²SCAN", "starting_structure": "a calculated one from the Alexandria database"}, "ground_state": {"method": "r²SCAN", "program": "dft", "energy_above_hull_meV_per_atom": 40, "band_gap_eV": 0.0, "band_gap_with_spin_orbit_eV": 0.0, "magnetic_order": "none"}, "notes_on_the_results": {"notes": ["HSE06 with spin–orbit coupling wasn't run, since so plain a metal would have no gap with it either."]}, "run_times": {"this_property": ["HSE06 single point with band energies (10 atoms, 72 k-points, bands at 3 k-points): 46 s on 16 vCPUs (Intel Xeon)."]}}